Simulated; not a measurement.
{"formula": "La6PtSe5", "space_group": "C2/m", "property": "electric field gradients and quadrupole couplings", "method": {"name": "r²SCAN+rVV10", "program": "dft", "known_error": "In our tests on 74 crystals, 83 quadrupole couplings of various elements lay typically 10% from the measured ones, and within 25% four times in five, though small ones can be far off."}, "notes": ["The gradients are for atoms at rest. Vzz is the tensor's principal value of largest size. A coupling is the size of eQVzz/h, for the isotope's tabulated quadrupole moment Q (Stone, IAEA, INDC(NDS)-0833, 2021). A site's number counts its element's sites in the structure's order.", "Spin–orbit coupling is left out, which can move the gradients at and beside Pt. In our tests it moved some heavy elements' by next to nothing, and Bi's in Bi₂Se₃ by over half."], "caution": "Some of these results are doubtful; see the notes after them.", "values": {"sites": {"La1": {"Vzz_1e21_V_per_m2": -3.97, "asymmetry": 0.06, "Vzz_axis": "along its bonds to Pt and Se", "isotope": "139La", "quadrupole_coupling_size_MHz": 19.8, "highest_NQR_line_MHz": 4.23}, "La2": {"Vzz_1e21_V_per_m2": -3.31, "asymmetry": 0.05, "Vzz_axis": "along its bonds to Pt and Se", "isotope": "139La", "quadrupole_coupling_size_MHz": 16.5, "highest_NQR_line_MHz": 3.53}, "Pt": {"Vzz_1e21_V_per_m2": null}, "Se1": {"Vzz_1e21_V_per_m2": 3.71, "asymmetry": 0.56}, "Se2": {"Vzz_1e21_V_per_m2": 1.05, "asymmetry": 0.36}, "Se3": {"Vzz_1e21_V_per_m2": -2.06, "asymmetry": 0.37}}}, "structure": {"cell": {"a": 7.48, "b": 12.893, "c": 7.454, "beta": 109.6}, "sites": [["La", "4i", 0.2442, 0, 0.7521], ["La", "8j", 0.2431, 0.1628, 0.2435], ["Pt", "2a", 0, 0, 0], ["Se", "2d", 0, 0.5, 0.5], ["Se", "4g", 0, 0.3343, 0], ["Se", "4h", 0, 0.1719, 0.5]], "relaxed_in": "r²SCAN+rVV10", "starting_structure": "a calculated one from the Alexandria database"}, "ground_state": {"method": "r²SCAN+rVV10", "program": "dft", "energy_above_hull_meV_per_atom": 3, "magnetic_order": "none"}, "notes_on_the_results": {"notes": ["In 10²¹ V/m², Vzz comes out as −8.38 (asymmetry 0.53) at Pt. That isn't given as a value, since it's what is left of large parts that cancel, on which our codes have disagreed.", "At Se1, Se2 and Se3, a coarser mesh of k-points may change the gradient by up to a quarter, or by 0.04 × 10²¹ V/m² where it is small."]}, "run_times": {"this_property": ["r²SCAN+rVV10 single point with electric field gradients, 2 runs (12 atoms): 15 s (256 k-points) and 34 s (576 k-points) on 16 vCPUs (AMD EPYC)."]}}